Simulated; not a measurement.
{"formula": "Ag2TeO5", "space_group": "Cc", "property": "phonon spectrum", "method": {"name": "harmonic phonons by finite displacements in r²SCAN", "program": "The DFT code for the forces and phonopy 4.13 for the interpolation, with our own scripts for the force constants and sums", "known_error": "In our tests of r²SCAN on insulators without moments, the highest optical frequency at Γ, without any longitudinal shift, was typically 1.3% from the measured one (91 crystals) and the entropy at 298 K 1.2% (62), with nine in ten within about 6 and 4%, but one soft polar mode was 30% too low."}, "notes": ["The force constants are from frozen waves at 6 distinct wavevectors, on a superlattice that is at least 11 Å across.", "The LO–TO splitting is from Born charges and ε∞ found by perturbation theory with r²SCAN.", "The optical frequencies at Γ are without the shift of the longitudinal modes.", "The sums over the modes are given whether or not the crystal survives to each temperature, and leave out anharmonicity and thermal expansion.", "An instability between the calculated wavevectors could be missed, as could a weak one to a uniform strain.", "The Debye temperature is that of a Debye spectrum with the same mean frequency, and can lie far from the usual one, which rests on the sound waves.", "The dispersion's lines are in the reciprocal axes of the conventional cell, and run from Γ up to the wave that doubles the primitive cell. A point with * is interpolated, which is least sure for the lowest branches, and can make a real mode imaginary. At ζ = 0 the longitudinal modes have their shift for that direction.", "Wavevectors q are in the reciprocal axes of the conventional cell.", "The values leave out spin–orbit coupling."], "values": {"has_imaginary_modes": false, "highest_frequency_cm-1": 761, "optical_frequencies_at_gamma_cm-1": [24, 53, 57, 73, 89, 90, 103, 110, 123, 153, 159, 196, 198, 211, 217, 223, 225, 248, 253, 277, 292, 298, 311, 317, 338, 356, 394, 413, 431, 453, 455, 491, 498, 514, 523, 542, 553, 573, 597, 669, 676, 690, 696, 727, 757], "highest_longitudinal_frequency_at_gamma_cm-1": 761, "frequencies_at_zone_boundary_cm-1": {"q = (1/2, 1/2, 0)": [35, 47, 55, 58, 62, 74, 84, 87, 97, 105, 128, 135, 158, 166, 176, 197, 205, 211, 220, 224, 236, 251, 283, 287, 294, 311, 325, 335, 356, 393, 407, 431, 458, 464, 499, 505, 520, 522, 532, 544, 586, 602, 666, 673, 687, 690, 743, 761], "q = (1, 0, 0)": [45, 50, 55, 58, 60, 66, 85, 90, 96, 101, 103, 130, 130, 142, 165, 203, 204, 220, 221, 245, 253, 255, 273, 295, 299, 311, 316, 347, 357, 383, 415, 433, 449, 456, 494, 501, 516, 529, 533, 538, 596, 610, 663, 676, 690, 692, 732, 758], "q = (0, 0, 1/2)": [45, 45, 59, 59, 63, 63, 88, 88, 102, 102, 117, 117, 162, 162, 175, 175, 210, 210, 228, 228, 251, 251, 283, 283, 318, 318, 340, 340, 395, 395, 408, 408, 447, 447, 501, 501, 516, 516, 546, 546, 594, 594, 674, 674, 704, 704, 754, 754], "q = (1/2, 1/2, 1/2)": [47, 53, 62, 67, 75, 77, 81, 92, 113, 124, 132, 141, 151, 161, 169, 186, 193, 203, 219, 224, 246, 261, 273, 283, 306, 318, 331, 342, 384, 386, 402, 411, 453, 456, 492, 502, 520, 528, 532, 548, 584, 602, 665, 674, 684, 689, 753, 758], "q = (1, 0, 1/2)": [50, 50, 55, 55, 72, 72, 88, 88, 103, 103, 129, 129, 151, 151, 179, 179, 202, 202, 229, 229, 251, 251, 291, 291, 307, 307, 337, 337, 390, 390, 412, 412, 446, 446, 504, 504, 521, 521, 531, 531, 597, 597, 674, 674, 686, 686, 751, 751]}, "dispersion_cm-1": {"(ζ, 0, 0)": {"ζ = 0": [0, 0, 0, 24, 57, 61, 76, 89, 91, 105, 110, 123, 156, 159, 196, 198, 211, 217, 223, 225, 253, 253, 277, 292, 298, 317, 322, 339, 356, 400, 413, 431, 453, 456, 491, 499, 523, 525, 543, 553, 573, 598, 669, 689, 696, 703, 728, 757], "ζ = 1/2*": [28, 34, 51, 58, 60, 68, 86, 89, 94, 100, 102, 118, 145, 150, 185, 192, 204, 219, 224, 228, 256, 260, 276, 295, 295, 318, 318, 343, 356, 396, 405, 433, 452, 456, 499, 509, 519, 523, 530, 542, 593, 597, 670, 684, 692, 696, 731, 758], "ζ = 1": [45, 50, 55, 58, 60, 66, 85, 90, 96, 101, 103, 130, 130, 142, 165, 203, 204, 220, 221, 245, 253, 255, 273, 295, 299, 311, 316, 347, 357, 383, 415, 433, 449, 456, 494, 501, 516, 529, 533, 538, 596, 610, 663, 676, 690, 692, 732, 758]}, "(0, ζ, 0)": {"ζ = 0": [0, 0, 0, 24, 53, 57, 73, 90, 92, 103, 111, 126, 153, 159, 198, 198, 211, 217, 225, 232, 248, 253, 277, 292, 298, 311, 317, 338, 359, 394, 413, 437, 455, 461, 491, 498, 514, 530, 542, 554, 575, 597, 669, 676, 690, 725, 727, 761], "ζ = 1/2*": [39, 46, 51, 57, 70, 81, 85, 87, 104, 109, 122, 134, 146, 163, 175, 192, 205, 213, 221, 226, 237, 261, 282, 288, 294, 309, 324, 336, 356, 392, 409, 429, 457, 463, 492, 503, 516, 531, 532, 546, 584, 604, 664, 675, 687, 693, 741, 761], "ζ = 1": [45, 50, 55, 58, 60, 66, 85, 90, 96, 101, 103, 130, 130, 142, 165, 203, 204, 220, 221, 245, 253, 255, 273, 295, 299, 311, 316, 347, 357, 383, 415, 433, 449, 456, 494, 501, 516, 529, 533, 538, 596, 610, 663, 676, 690, 692, 732, 758]}, "(0, 0, ζ)": {"ζ = 0": [0, 0, 0, 24, 57, 61, 75, 89, 90, 103, 110, 123, 155, 159, 196, 199, 216, 217, 223, 228, 253, 254, 283, 293, 298, 317, 323, 356, 363, 400, 413, 431, 453, 455, 491, 498, 516, 523, 545, 553, 573, 607, 669, 682, 696, 726, 736, 757], "ζ = 1/4*": [24, 40, 48, 51, 59, 62, 77, 88, 91, 111, 111, 119, 158, 159, 182, 188, 213, 214, 223, 236, 250, 253, 277, 293, 306, 320, 326, 352, 375, 401, 406, 427, 448, 452, 495, 501, 515, 521, 545, 550, 580, 604, 671, 680, 699, 714, 747, 756], "ζ = 1/2": [45, 45, 59, 59, 63, 63, 88, 88, 102, 102, 117, 117, 162, 162, 175, 175, 210, 210, 228, 228, 251, 251, 283, 283, 318, 318, 340, 340, 395, 395, 408, 408, 447, 447, 501, 501, 516, 516, 546, 546, 594, 594, 674, 674, 704, 704, 754, 754]}}, "density_of_states": {"bin_width_cm-1": 40, "percent_of_modes": [1, 12, 9, 6, 6, 8, 5, 7, 5, 3, 4, 4, 6, 6, 3, 1, 4, 4, 4, 1]}, "mean_frequency_cm-1": 331, "mean_frequency_by_element_cm-1": {"Ag": 136, "Te": 240, "O": 428}, "debye_temperature_of_the_mean_frequency_K": 636, "widest_gap_cm-1": 53, "branch_groups": [{"branches": 22, "range_cm-1": [0, 261], "kinetic_energy_percent": {"Ag": 50, "O": 31, "Te": 19}}, {"branches": 12, "range_cm-1": [271, 464], "kinetic_energy_percent": {"O": 84, "Te": 11}}, {"branches": 6, "range_cm-1": [491, 554], "kinetic_energy_percent": {"O": 91}}, {"branches": 2, "range_cm-1": [573, 610], "kinetic_energy_percent": {"O": 96}}, {"branches": 6, "range_cm-1": [663, 761], "kinetic_energy_percent": {"O": 95}}], "zero_point_energy_meV_per_atom": 61.6, "vibrational_free_energy_meV_per_atom": {"50 K": 61, "100 K": 58, "200 K": 46, "298 K": 26, "600 K": -73, "1000 K": -260}, "vibrational_entropy_J_per_K_mol_atoms": {"50 K": 2.8, "100 K": 7.6, "200 K": 16.3, "298 K": 23.4, "600 K": 38.5, "1000 K": 50.7}, "isochoric_heat_capacity_J_per_K_mol_atoms": {"50 K": 4.7, "100 K": 9.4, "200 K": 15.9, "298 K": 19.5, "600 K": 23.2, "1000 K": 24.3}, "isochoric_specific_heat_at_298_K_J_per_g_K": 0.369, "mean_on_site_force_constant_N_per_m": {"Ag": 196, "Te": 616, "O": 207}, "rms_displacement_along_one_axis_at_298_K_Å": {"Ag": 0.107, "Te": 0.072, "O": 0.112}, "rms_displacement_along_one_axis_at_0_K_Å": {"Ag": 0.042, "Te": 0.03, "O": 0.06}, "rms_displacement_by_axis_at_298_K_Å": {"Ag": {"a": 0.091, "b": 0.098, "c": 0.118}, "Te": {"a": 0.073, "b": 0.071, "c": 0.074}, "O": {"a": 0.12, "b": 0.092, "c": 0.124}}}, "structure": {"cell": {"a": 11.803, "b": 5.994, "c": 7.275, "beta": 122.44}, "sites": [["Ag", "4a", 0, 0.0515, 0], ["Ag", "4a", 0.18, 0.4307, 0.4738], ["Te", "4a", 0.3613, 0.003, 0.3505], ["O", "4a", 0.0461, 0.3801, 0.0425], ["O", "4a", 0.1825, 0.0998, 0.6638], ["O", "4a", 0.3148, 0.3118, 0.3666], ["O", "4a", 0.3647, 0.1193, 0.0995], ["O", "4a", 0.4353, 0.2642, 0.8248]], "relaxed_in": "r²SCAN", "starting_structure": "a calculated one from the Alexandria database"}, "ground_state": {"method": "r²SCAN", "program": "dft", "energy_above_hull_meV_per_atom": 41, "magnetic_order": "none"}, "notes_on_the_results": {"notes": ["The zone's boundary is listed only where a wave doubles the cell. The softest mode there has 35% of its kinetic energy on O, 33% on Ag and 33% on Te, and moves the atoms mostly along c. O moves furthest.", "The remaining notes are on the crystal's structure and ground state.", "At its size, the gap in r²SCAN is typically 20 to 40% too narrow, by our tests, and can be under half the real one."]}, "run_times": {"this_property": ["r²SCAN single point, 217 runs: from 19 s (16 atoms, 256 k-points) to 5.2 min (32 atoms, 128 k-points) on 16 vCPUs (Intel Xeon), summing to 4.0 h.", "r²SCAN DFPT permittivity and Born charges with their ground state (16 atoms, 192 k-points, further k-points of its own for the field's response): 75 s on 16 vCPUs (Intel Xeon).", "phonopy, phonon spectrum and thermal properties from given force constants (16 atoms): 7 s on 4 vCPUs (AMD EPYC).", "phonopy, phonon density of states from given force constants (16 atoms): 4 s on 4 vCPUs (AMD EPYC).", "phonopy, phonon dispersion from given force constants (16 atoms): 2 s on 4 vCPUs (AMD EPYC).", "Together these used 65 vCPU-hours."]}}